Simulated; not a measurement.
{"formula": "Rb3Ac3NpSe8", "space_group": "R-3m", "property": "relaxed structure and formation energy", "method": {"name": "r²SCAN+rVV10", "program": "dft", "known_error": "On compounds of Pa to Cm in our tests, with or without rVV10, it missed over 50 measured formation enthalpies by 0.07 to 0.08 eV per atom and 147 volumes by 2.2% on average."}, "notes": ["A learned potential took the relaxation's first steps, and DFT finished it. No distortion of lower symmetry was looked for, except any that an order of spins or orbitals brings, so the crystal may be unstable against one.", "The values with spin–orbit coupling rest on a further run, with no atom moved and the spins started along c. All the others leave it out. With Pa to Cm we haven't tested the coupling's effect on the formation energy against measurement, and it can differ much between functionals and between programs.", "The hull is built from a list of measured and predicted phases of these elements, in the same method. Most of those were relaxed by a learned potential and then loosely by DFT, which in a few left the potential's cell as it was.", "In our tests the cohesive energies of Th to Cm missed by up to 1 eV per atom.", "A label such as Se1 counts that element's sites, in the structure's order.", "The formation energy is relative to bcc Rb, fcc Ac, α-Np and trigonal Se.", "Our list of phases has no other structure of this formula, so none was compared.", "A partly filled 5f shell has several states in r²SCAN, and a calculation can end in one that is up to 0.1 eV per atom above the lowest, with another gap and another ranking of the magnetic orders.", "The moments on neptunium are the spins alone, without the orbital moment, which opposes the spin and is usually as large or larger. The real moments on neptunium, and their order, may be quite different, or they may vanish.", "Actinium and neptunium have no stable isotopes, so this crystal is radioactive.", "With spin–orbit coupling a gap in r²SCAN+rVV10 is usually too narrow, so it needn't be nearer the real one than the gap without.", "r²SCAN+rVV10 can choose the wrong magnetic order, or give one to a crystal that really has none."], "caution": "Some of these results are doubtful; see the notes after them.", "values": {"formation_energy_eV_per_atom": -1.973, "energy_above_hull_meV_per_atom": 36, "cohesive_energy_eV_per_atom": 4.68, "band_gap_eV": 1.39, "gap_is_direct": false, "least_direct_gap_eV": 1.48, "density_g_per_cm3": 5.38, "volume_Å3_per_atom": 37.18, "magnetic_order": "antiferromagnetic", "kind_of_order_is_decided_in_this_method": true, "net_moment_μB_per_formula_unit": 0.0, "formation_energy_with_spin_orbit_eV_per_atom": -1.969, "band_gap_with_spin_orbit_eV": 1.22, "dimensions_of_bonding": 3, "is_polar": false, "nearest_neighbours_Å": {"Np–Se": 2.87, "Ac–Se": 3.1, "Rb–Se": 3.47}, "neighbours": {"Rb": "6 Se (2 at 3.47 and 4 at 3.48 Å) [RbSe₆ octahedron, angles 73 to 107°]", "Ac": "6 Se (2 at 3.10 and 4 at 3.12 Å) [AcSe₆ octahedron, angles 79 to 101°]", "Np": "6 Se at 2.87 Å [NpSe₆ octahedron]", "Se1": "3 Ac at 3.10 Å and 3 Rb at 3.47 Å", "Se2": "1 Np at 2.87 Å, 2 Ac at 3.12 Å and 2 Rb at 3.48 Å"}, "lowest_mixture_of_other_formulas": [{"formula": "RbAcSe2", "space_group": "R-3m", "share_of_atoms": 0.533, "formation_energy_eV_per_atom": -2.092, "structure_is_by_analogy": true}, {"formula": "RbNpSe2", "space_group": "R-3m", "share_of_atoms": 0.267, "formation_energy_eV_per_atom": -1.794, "structure_is_from": "Alexandria"}, {"formula": "AcSe2", "space_group": "P2_1/c", "share_of_atoms": 0.2, "formation_energy_eV_per_atom": -2.076, "structure_is_by_analogy": true}], "energy_above_that_mixture_meV_per_atom": 36}, "structure": {"cell": {"a": 8.984, "c": 23.934}, "sites": [["Rb", "9d", 0.5, 0, 0.5], ["Ac", "9e", 0.5, 0, 0], ["Np", "3a", 0, 0, 0], ["Se", "6c", 0, 0, 0.2627], ["Se", "18h", 0.154, 0.846, 0.0656]], "relaxed_in": "r²SCAN+rVV10", "before_relaxation": {"source": "a calculated one from the Alexandria database", "space_group": "R-3m", "cell": {"a": 9.052, "c": 24.388}, "sites": [["Rb", "9d", 0.5, 0, 0.5], ["Ac", "9e", 0.5, 0, 0], ["Np", "3a", 0, 0, 0], ["Se", "6c", 0, 0, 0.264], ["Se", "18h", 0.1542, 0.8458, 0.0642]]}}, "notes_on_the_results": {"notes": ["Through its 6 Se, Ac shares edges with 4 Ac and 2 Np. Through its 6 Se, Np shares edges with 6 Ac. That count leaves out Rb.", "Its gap is called direct or indirect in the zone of the magnetic cell, which is twice as large as the crystal's primitive cell and folds its bands. r²SCAN puts the filled 5f levels of neptunium too high and the empty ones too low, so the real gap may be much wider than r²SCAN's.", "Its band edges weren't searched for again with spin–orbit coupling, so its gap with that may be too wide."]}, "run_times": {"relaxation_and_ground_state": ["The learned potential PET-OMat, first guess at the structure, which DFT may not use (15 atoms): 5 s on 4 vCPUs (AMD EPYC).", "r²SCAN+rVV10 single point, 2 runs (15 atoms, spin-polarised): 64 s (3×3×3 k-mesh, light settings) and 3.9 min (16 k-points) on 4 vCPUs (Intel Xeon).", "r²SCAN+rVV10 single point, 7 runs (spin-polarised): from 42 s (15 atoms, 4×4×4 k-mesh, light settings) to 13 min (15 atoms, 72 k-points) on 16 vCPUs, summing to 28 min.", "r²SCAN+rVV10 relaxation, 5 runs (spin-polarised): from 66 s (15 atoms, 196 k-points, 2 steps) to 14 min (30 atoms, 36 k-points, 2 steps) on 16 vCPUs, summing to 37 min.", "r²SCAN+rVV10 single point with band energies, 3 runs (30 atoms, spin-polarised): from 3.3 min (36 k-points, bands at 25 k-points) to 18 min (36 k-points, bands at 50 k-points) on 16 vCPUs, summing to 36 min.", "r²SCAN+rVV10+SOC single point with band energies (30 atoms, 8 k-points, bands at 12 k-points): 35 min on 16 vCPUs (Intel Xeon).", "Together these used 37 vCPU-hours."]}}